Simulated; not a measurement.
{"formula": "C10H16N10S2Zn", "space_group": "C2/c", "property": "orbital make-up of the electronic states", "method": {"name": "r²SCAN+rVV10, with Löwdin's projections of the states", "program": "our DFT code", "known_error": "In our tests on 61 crystals, our DFT code and VASP agreed within 0.05 eV on a centre and 1 point on a share nine times in ten, but another choice of orbitals often changes a share by 10 to 60% of itself, and typically moves a centre by 0.1 eV, or by 0.3 for an early metal's d and 0.7 for a metal's p."}, "notes": ["Our DFT code projects the states on free atoms' orbitals, made orthogonal by Löwdin's method, and our own script averages over energy, so counts and shares are approximate.", "A shell's centre is the mean energy of the middle 80% of its filled states, over all its element's atoms, and its marks are the means around their 10% and 90% points. Its count includes its share of the bonds, so a formally empty shell has one too.", "What a shell has below the lowest energy that is counted, as in the 2s bands of N, O and F, is left out, so its count can be short.", "In our tests against measurement (in arXiv:1505.05245 and arXiv:2007.11150), r²SCAN put the d states of Zn and Cd 1.6 to 3.2 eV too high.", "Energies are from the valence-band top, and states are counted down to −12 eV, or −17 for Zn 3d. A shell may have gaps between its marks, so its centre is a mean and needn't be a level. Weight in a distant band can pull a mark far out, and the centre too.", "The shares of the highest filled and the lowest empty state are means over any states that are degenerate with them. Those within 0.3 eV can differ, since a flatter band nearby can outweigh that state.", "The rest of the states lies in shells that aren't named, such as most elements' outer s, or in no orbital, as between the atoms. Most metals' empty p shells aren't projected on, so their neighbours' counts and shares take in part of that weight.", "The remaining notes are on the crystal's structure and ground state.", "In a crystal of molecules, the gap in r²SCAN+rVV10 was typically 35 to 45% narrower than by G₀W₀ in our tests."], "values": {"filled_shells": {"Zn 3d": {"electrons_per_atom": 9.9, "centre_eV": -5.11, "lower_mark_eV": -6.8, "upper_mark_eV": -2.9}, "C 2p": {"electrons_per_atom": 2.6, "centre_eV": -4.85, "lower_mark_eV": -7.9, "upper_mark_eV": -2.2}, "N 2p": {"electrons_per_atom": 3.6, "centre_eV": -4.51, "lower_mark_eV": -9.4, "upper_mark_eV": -0.8}, "H 1s": {"electrons_per_atom": 0.6, "centre_eV": -5.35, "lower_mark_eV": -9.0, "upper_mark_eV": -3.1}, "S 3p": {"electrons_per_atom": 4.3, "centre_eV": -1.45, "lower_mark_eV": -5.2, "upper_mark_eV": -0.1}}, "shares_within_0.3_eV_of_the_valence_band_top_percent": {"S 3p": 67, "N 2p": 29, "C 2p": 2, "Zn 3d": 1, "the rest": 1}, "shares_within_0.3_eV_of_the_conduction_band_bottom_percent": {"C 2p": 42, "N 2p": 37, "H 1s": 10, "S 3p": 1, "the rest": 10}, "shares_of_the_highest_filled_state_percent": {"S 3p": 62, "N 2p": 31, "Zn 3d": 2, "C 2p": 2, "H 1s": 1, "the rest": 2}, "shares_of_the_lowest_empty_state_percent": {"C 2p": 44, "N 2p": 35, "H 1s": 11, "the rest": 9}}, "structure": {"cell": {"a": 14.731, "b": 9.29, "c": 13.317, "beta": 105.99}, "sites": [["Zn", "4e", 0, 0.1839, 0.25], ["C", "8f", 0.0459, 0.2938, 0.4719], ["C", "8f", 0.1266, 0.051, 0.9393], ["C", "8f", 0.1591, 0.0158, 0.8472], ["C", "8f", 0.1795, 0.4656, 0.3137], ["C", "8f", 0.2446, 0.0047, 0.7362], ["N", "8f", 0.0154, 0.2851, 0.3803], ["N", "8f", 0.1164, 0.0674, 0.2683], ["N", "8f", 0.17, 0.0755, 0.1985], ["N", "8f", 0.1911, 0.3581, 0.0985], ["N", "8f", 0.2401, 0.0636, 0.8292], ["H", "8f", 0.0497, 0.0514, 0.9187], ["H", "8f", 0.1522, -0.0283, 1.0013], ["H", "8f", 0.1102, 0.4702, 0.2571], ["H", "8f", 0.1316, 0.42, 0.0795], ["H", "8f", 0.1824, 0.4567, 0.8758], ["H", "8f", 0.1534, 0.1561, 0.9699], ["H", "8f", 0.1884, 0.3577, 0.348], ["H", "8f", 0.1774, 0.2647, 0.1329], ["S", "8f", 0.0861, 0.307, 0.5968]], "relaxed_in": "r²SCAN+rVV10", "starting_structure": "a measured one from the Crystallography Open Database"}, "ground_state": {"method": "r²SCAN+rVV10", "program": "our DFT code", "energy_above_hull_meV_per_atom": 217, "magnetic_order": "none"}, "notes_on_the_results": {"notes": ["The remaining notes are on the crystal's structure and ground state.", "Its volume ends 7% smaller and its cell's b ends 8% shorter than in the measured structure from which it began. The calculation leaves out thermal and zero-point expansion."]}, "run_times": {"this_property": ["Our DFT code, r²SCAN+rVV10 single point with density of states (78 atoms, 48 k-points, 245-point k-mesh for the density of states): 1.8 min on 16 vCPUs (AMD EPYC)."]}}